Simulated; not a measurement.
{"formula": "MoN2", "space_group": "P6_3/mmc", "property": "surface energy and band edges", "of": {"face": "(1 0 -1 2)", "termination": "MoN2, with MoN2 at 1.37 Å beneath it as cut"}, "method": {"name": "r²SCAN on a slab, with HSE06 for the band edges that are marked so", "program": "dft", "known_error": "In our tests on ten faces, ionisation energies were on average 0.4 eV off in HSE06 and 0.8 in r²SCAN, and up to 1.1 and 1.7 too low (MgO), and seven faces' affinities 0.3 and 0.4 eV off on average, and up to 0.9 and 1.2; the surface energy is untested."}, "notes": ["The band edges given are the crystal's own.", "Broken N–N bonds may be left dangling, and a face that rebonds can have a far lower energy and other band edges.", "The surface stress is rough: in our test on one face of a metal, it went from 0.8 to 1.9 N/m with the mesh and the thickness.", "The cut breaks 14.9 Mo–N (2.09 Å) and 7.5 N–N (1.38 Å) bonds per nm², for the two new faces together.", "The slab is bare and stoichiometric. A learned potential (PET-OMat) chose its cut and starting positions, from which r²SCAN relaxed it, with its middle held. A reconstruction may have been missed.", "The remaining notes are on the crystal's structure and ground state.", "The gap in r²SCAN is typically 20 to 30% too narrow, by our tests."], "caution": "Some of these results are doubtful; see the notes after them.", "values": {"surface_energy_J_per_m2": 2.74, "ionisation_energy_eV": 5.03, "electron_affinity_eV": 3.8, "ionisation_energy_hse06_eV": 5.22, "electron_affinity_hse06_eV": 3.64, "work_function_eV": 4.79, "gap_at_face_eV": 0.0, "tensile_surface_stress_averaged_over_directions_N_per_m": 3.3, "outer_atoms_move_out_from_slab_middle_A": {"N": {"least": -0.23, "greatest": 0.17}, "Mo": -0.15}}, "structure": {"cell": {"a": 2.912, "c": 7.715}, "sites": [["Mo", "2c", "1/3", "2/3", 0.25], ["N", "4e", 0, 0, 0.0893]], "relaxed_in": "r²SCAN", "starting_structure": "a calculated one from the Open Quantum Materials Database", "slab": {"atoms": 48, "thickness_A": 16.9, "surface_cell": {"a": 2.91, "b": 9.22, "gamma": 90.0}}}, "ground_state": {"method": "r²SCAN", "program": "dft", "energy_above_hull_meV_per_atom": 32, "magnetic_order": "none"}, "notes_on_the_results": {"notes": ["The face has states of its own at the Fermi level. Moments or a larger reconstruction could open a gap and lower the energy.", "HSE06 was run on a mesh that is coarse for a slab with no gap, so its band edges are less sure."]}, "run_times": {"this_property": ["The learned potential PET-OMat, first guess at the structure, which DFT may not use (6 atoms): 9 s on 4 vCPUs (Intel Xeon).", "The learned potential PET-OMat, screening and relaxations of candidate slabs, 3 runs (at most 128 atoms): from 46 s (1 face) to 4.7 min (13 faces) on 16 vCPUs (Intel Xeon), summing to 6.5 min.", "r²SCAN relaxation in a fixed cell (12 atoms, 36 k-points, cell with vacuum, 5 steps): 8 s on 4 vCPUs (AMD EPYC).", "r²SCAN relaxation in a fixed cell, 7 runs (cell with vacuum): from 6 s (12 atoms, 169 k-points, 3 steps) to 31 s (42 atoms, 65 k-points, 5 steps) on 16 vCPUs (AMD EPYC), summing to 1.9 min.", "r²SCAN single point, 7 runs: from 5 s (12 atoms, 49 k-points, cell with vacuum) to 24 s (6 atoms, 3,458 k-points) on 4 vCPUs (AMD EPYC), summing to 96 s.", "r²SCAN single point, 5 runs (cell with vacuum): from 8 s (18 atoms, 361 k-points) to 32 s (42 atoms, 133 k-points) on 16 vCPUs (AMD EPYC), summing to 95 s.", "HSE06 single point (6 atoms, 324 k-points): 8 s on 16 vCPUs (AMD EPYC).", "r²SCAN single point with band energies, 2 runs (6 atoms, bands at 1 k-point): 4 s (324 k-points) and 4 s (147 k-points) on 4 vCPUs (AMD EPYC).", "r²SCAN single point with band energies (48 atoms, 40 k-points, bands at 27 k-points, cell with vacuum): 40 s on 16 vCPUs (AMD EPYC).", "HSE06 single point, 3 runs (cell with vacuum): from 11 s (12 atoms, 49 k-points) to 44 s (30 atoms, 21 k-points) on 16 vCPUs (AMD EPYC), summing to 95 s.", "Together these used 3.4 vCPU-hours.", "These runs were for 3 cuts of its faces together."]}}